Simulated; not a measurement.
{"formula": "BiGa3(BO3)4", "space_group": "R32", "property": "electric field gradients and quadrupole couplings", "method": {"name": "r²SCAN", "program": "dft", "known_error": "In our tests on 74 crystals, 83 quadrupole couplings of various elements lay typically 10% from the measured ones, and within 25% four times in five, though small ones can be far off."}, "notes": ["The gradients are for atoms at rest. Vzz is the tensor's principal value of largest size. A coupling is the size of eQVzz/h, for the isotope's tabulated quadrupole moment Q (Stone, IAEA, INDC(NDS)-0833, 2021, and for Bi arXiv:2503.19488). A site's number counts its element's sites in the structure's order. The gradients are calculated with harder PAW data than usual, which can change the gradients at elements other than Bi by about a tenth.", "Spin–orbit coupling is left out, which can move the gradients at and beside Bi. In our tests it moved some heavy elements' by next to nothing, and Bi's in Bi₂Se₃ by over half.", "The remaining notes are on the crystal's structure and ground state.", "With spin–orbit coupling a gap in r²SCAN is usually too narrow, so it needn't be nearer the real one than the gap without."], "structure": {"cell": {"a": 9.512, "c": 7.479}, "sites": [["Bi", "3a", 0, 0, 0], ["Ga", "9d", 0.5529, 0, 0], ["B", "3b", 0, 0, 0.5], ["B", "9e", 0.4455, 0, 0.5], ["O", "9e", 0.5905, 0, 0.5], ["O", "9e", 0.8545, 0, 0.5], ["O", "18f", 0.0285, 0.2165, 0.1867]], "relaxed_in": "r²SCAN", "starting_structure": "a calculated one from the Alexandria database"}, "values": {"sites": {"Bi": {"Vzz_1e21_V_per_m2": -12.9, "asymmetry": 0.0, "Vzz_axis": "along c", "isotope": "209Bi", "quadrupole_coupling_size_MHz": 132, "highest_NQR_line_MHz": 22.0}, "Ga": {"Vzz_1e21_V_per_m2": -1.08, "asymmetry": 0.76, "isotope": "69Ga", "quadrupole_coupling_size_MHz": 4.47, "highest_NQR_line_MHz": 2.44}, "B1": {"Vzz_1e21_V_per_m2": 3.29, "asymmetry": 0.0, "isotope": "11B", "quadrupole_coupling_size_MHz": 3.23, "highest_NQR_line_MHz": 1.61}, "B2": {"Vzz_1e21_V_per_m2": 3.19, "asymmetry": 0.06, "isotope": "11B", "quadrupole_coupling_size_MHz": 3.13, "highest_NQR_line_MHz": 1.57}, "O1": {"Vzz_1e21_V_per_m2": -7.13, "asymmetry": 0.6, "isotope": "17O", "quadrupole_coupling_size_MHz": 4.41, "highest_NQR_line_MHz": 1.25}, "O2": {"Vzz_1e21_V_per_m2": -9.54, "asymmetry": 0.4, "isotope": "17O", "quadrupole_coupling_size_MHz": 5.91, "highest_NQR_line_MHz": 1.72}, "O3": {"Vzz_1e21_V_per_m2": -7.73, "asymmetry": 0.6, "isotope": "17O", "quadrupole_coupling_size_MHz": 4.79, "highest_NQR_line_MHz": 1.35}}}, "ground_state": {"method": "r²SCAN", "program": "dft", "energy_above_hull_meV_per_atom": 8, "magnetic_order": "none"}, "notes_on_the_results": {"notes": ["By Löwdin's projections, Bi's p orbital along the axis of Vzz holds 0.49 electrons, and the two across it 0.44 each on average. These counts move charge from anions to cations, so they compare only between sites with like neighbours, and to about 0.03 electron. In our tests an imbalance of under 0.2 electron followed the gradient poorly.", "The remaining notes are on the crystal's structure and ground state.", "Without spin–orbit coupling, a wide gap in r²SCAN of an oxide of Bi is typically within about 10% of the measured edge of absorption."]}, "run_times": {"this_property": ["r²SCAN single point with electric field gradients (20 atoms, 6×6×6 k-mesh, 800 eV cutoff): 53 s on 4 vCPUs (AMD EPYC).", "r²SCAN single point (20 atoms, 6×6×6 k-mesh): 28 s on 4 vCPUs (AMD EPYC).", "Together these used 5.4 vCPU-minutes."]}}